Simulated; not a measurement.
{"formula": "TlHoSe2", "space_group": "R-3m", "property": "effective masses", "method": {"name": "r²SCAN+rVV10 without spin–orbit coupling or phonons, as the bare bands' conductivity masses, averaged over each edge's carriers at 300 K", "program": "Our DFT code and BoltzTraP2 26.3.1", "known_error": "We have no test with 4f electrons in the core, and in our tests against HSE06 with spin–orbit coupling, r²SCAN's mean masses were 8% off for the electrons of 12 semiconductors and 13% off for the holes of nine, which were mostly too light."}, "notes": ["A carrier's mass is the harmonic mean over directions.", "The distance to the next band is the least at one k-point, among the states within 0.1 eV of the edge.", "Spin–orbit coupling on its heavy atoms can change the masses markedly.", "Real 4f levels, which are left out, can lie within the gap, and then take the place of a band edge.", "Coordinates of k are in the reciprocal axes of the conventional cell.", "The remaining notes are on the crystal's structure and ground state.", "Ho is calculated as trivalent, with its 4f electrons held in the core, so their moment and levels are left out. Its PAW file is pslibrary's, regenerated with an added f projector that was set by agreement with VASP.", "The gap in r²SCAN+rVV10 is typically 20 to 30% too narrow, by our tests.", "With spin–orbit coupling a gap in r²SCAN+rVV10 is usually too narrow, so it needn't be nearer the real one than the gap without.", "The ground state's values with spin–orbit coupling are our DFT code's without it, plus the changes that VASP finds in r²SCAN, since our DFT code can't add it with our PAW files that hold 4f electrons in the core."], "caution": "The crystal's structure or ground state is in some doubt; see the notes after the results.", "structure": {"cell": {"a": 4.108, "c": 23.094}, "sites": [["Tl", "3a", 0, 0, 0], ["Ho", "3b", 0, 0, 0.5], ["Se", "6c", 0, 0, 0.2349]], "relaxed_in": "r²SCAN+rVV10", "starting_structure": "a calculated one from the Materials Project"}, "values": {"electron_mass_mₑ": 0.74, "electron_masses_by_direction_mₑ": {"in the ab plane": 0.63, "along c": 1.1}, "electron_density_of_states_mass_mₑ": 2.5, "effective_density_of_conduction_states_at_300_K_per_cm3": 1e+20, "conduction_bottom_at": "near k = (0, 0.44, 1.16)", "distance_to_the_next_conduction_band_eV": 0.0, "hole_mass_mₑ": 0.28, "hole_masses_by_direction_mₑ": {"in the ab plane": 0.46, "along c": 0.16}, "hole_density_of_states_mass_mₑ": 0.31, "effective_density_of_valence_states_at_300_K_per_cm3": 4.3e+18, "valence_top_at": "zone-boundary point k = (0, 0, 1.5)", "distance_to_the_next_valence_band_eV": 1.0}, "ground_state": {"method": "r²SCAN+rVV10", "program": "our DFT code", "energy_above_hull_meV_per_atom": 0, "magnetic_order_without_4f_moments": "none"}, "notes_on_the_results": {"notes": ["The remaining notes are on the crystal's structure and ground state.", "The ground state's band edges weren't searched for again with spin–orbit coupling, so its gap with that may be too wide."]}, "run_times": {"this_property": ["Our DFT code, r²SCAN+rVV10 single point with band energies, 7 runs (4 atoms, 100 k-points): from 5 s (bands at 1 k-point) to 13 s (bands at 245 k-points) on 4 vCPUs (AMD EPYC), summing to 70 s.", "BoltzTraP2, band interpolation and Boltzmann transport (4 atoms, 3 bands, 665 irreducible k-points): 59 s on 4 vCPUs (AMD EPYC).", "Together these used 8.6 vCPU-minutes."]}}